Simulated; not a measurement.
{"formula": "KAgTiF6", "space_group": "P312", "property": "refractive index and optical absorption", "method": {"name": "r²SCAN by independent particles, moved to HSE06's gap, without excitons, local fields, phonons or spin–orbit coupling", "program": "dft", "known_error": "In our tests on 54 crystals with direct gaps over 1.2 eV, it missed the refractive index measured below the gap by 3% on average, while Abbe numbers were about a quarter too high, and absorption near the edge was often only half the measured."}, "notes": ["The onsets rest on HSE06's gap, which is too narrow in such halides, and leave out excitons, which lower a real edge and so take back part of that error. In our tests on five, that gap lay from 1.5 eV under the measured edge of absorption to 0.3 above it.", "Coordinates of k are in the reciprocal axes of the conventional cell.", "The remaining notes are on the crystal's structure and ground state.", "r²SCAN puts Cu's and Ag's filled d levels too high, so such a compound's gap is typically 1 to 2 eV too narrow, and can close."], "caution": "Some of these results are doubtful; see the notes after them.", "values": {"refractive_index_at_long_wavelengths": 1.5, "electronic_permittivity": 2.26, "refractive_index_at_589_nm": 1.52, "refractive_index_at_589_nm_by_polarisation": {"across c": 1.53, "along c": 1.49}, "birefringence_at_long_wavelengths": 0.035, "birefringence_at_589_nm": 0.04, "abbe_number": 43, "onset_of_direct_absorption_at_1_per_μm_eV": 4.64, "onset_above_band_gap_eV": 0.02, "onset_of_direct_absorption_at_10_per_μm_eV": 4.68, "direct_absorption_at_589_nm_per_μm": 0, "efficiency_of_an_ideal_solar_cell_0.5_μm_thick_by_direct_absorption_percent": 0.0}, "structure": {"cell": {"a": 5.915, "c": 5.112}, "sites": [["K", "1a", 0, 0, 0], ["Ag", "1d", "1/3", "2/3", 0.5], ["Ti", "1f", "2/3", "1/3", 0.5], ["F", "6l", 0.4071, 0.0698, 0.7081]], "relaxed_in": "r²SCAN", "starting_structure": "a calculated one from the Alexandria database"}, "ground_state": {"method": "r²SCAN", "program": "dft", "energy_above_hull_meV_per_atom": 31, "magnetic_order": "none"}, "notes_on_the_results": {"notes": ["Every transition is moved up by 1.68 eV, which makes the least direct gap 4.64 eV, as in HSE06. The band gap in HSE06 is 4.62 eV, and without phonons nothing is absorbed between the two.", "The transition across r²SCAN's least direct gap, at a point near k = (0, 0, 0.19), is weak: its Kane energy 2|p|²/m is 0.07 eV, as a mean over polarisations (0.10 across c and 0.00 along c). That is summed over the 2 transitions within about 0.03 eV of the lowest. No transition at that point up to 3.0 eV higher has a mean Kane energy of 1 eV. But absorption is strong just above that gap, so the transition across the least direct gap doesn't describe the edge.", "Some polarisation reaches 1 per μm at 4.64 eV, and at 4.73 eV all of them do, a spread of 0.09 eV. By axis, it is first reached at 4.64 eV across c and 4.73 eV along c.", "Up to 12 eV, the mean ε₂, smoothed by 0.1 eV, has 6 peaks, of which the lowest in energy and the most prominent are 1.0 at 4.8 eV, 4.3 at 8.0 eV, 3.6 at 10.5 eV and 3.6 at 11.5 eV.", "Spin–orbit coupling, which is left out, narrows the least direct gap by 0.11 eV, and may move the onsets by as much."]}, "run_times": {"this_property": ["HSE06 single point with band energies (9 atoms, 80 k-points, bands at 3 k-points): 26 s on 16 vCPUs (Intel Xeon).", "r²SCAN single point with independent-particle optics (9 atoms, 150 k-points, 78 bands, k·p interpolation between the k-points): 39 s on 4 vCPUs (Intel Xeon).", "r²SCAN single point with independent-particle optics (9 atoms, 150 k-points, 1 k-point for the optics, 21 empty bands): 16 s on 4 vCPUs (Intel Xeon).", "Together these used 11 vCPU-minutes."]}}